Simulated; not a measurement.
{"formula": "K2PtO2", "space_group": "Immm", "property": "relaxed structure and formation energy", "method": {"name": "r²SCAN", "program": "dft", "known_error": "On oxides and halides in our tests, it missed measured formation enthalpies by 0.07 eV per atom and volumes by 1% on average. Its competing phases and elements may have used any of our builds. Put on one zero, their energies agreed within 0.13 meV per atom in nine of ten, but about one magnetic run in fifty ended in another state."}, "notes": ["A learned potential took the relaxation's first steps, and DFT finished it. No distortion of lower symmetry was looked for, except any that an order of spins or orbitals brings, so the crystal may be unstable against one.", "The values with spin–orbit coupling rest on a further run, with no atom moved. All the others leave it out.", "The hull is built from a list of measured and predicted phases of these elements, in the same method. Most of those were relaxed by a learned potential and then loosely by DFT, which in a few left the potential's cell as it was.", "In our tests the cohesive energies of 22 transition metals missed by 0.4 eV per atom on average, and a compound carries its elements' errors in proportion.", "The formation energy is relative to bcc K, fcc Pt and O₂ molecules.", "In our tests on compounds of Rh, Ir, Pd, Pt or Au with oxygen or a halogen, the gap in r²SCAN was typically 30 to 50% narrower than HSE06's, which may itself be too wide."], "values": {"formation_energy_eV_per_atom": -1.211, "energy_above_hull_meV_per_atom": 0, "cohesive_energy_eV_per_atom": 3.82, "band_gap_eV": 2.15, "gap_is_direct": false, "least_direct_gap_eV": 2.29, "density_g_per_cm3": 6.18, "volume_Å3_per_atom": 16.41, "magnetic_order": "none", "formation_energy_with_spin_orbit_eV_per_atom": -1.206, "band_gap_with_spin_orbit_eV": 2.17, "least_direct_gap_with_spin_orbit_eV": 2.3, "dimensions_of_bonding": 3, "is_polar": false, "nearest_neighbours_Å": {"Pt–O": 2.06, "K–O": 2.77}, "neighbours": {"K": "6 O (4 at 2.77 and 2 at 3.08 Å) and 1 K at 3.00 Å", "Pt": "4 O at 2.06 Å [PtO₄ square, angles 79 to 101°]", "O": "2 Pt at 2.06 Å (101° apart) and 6 K (4 at 2.77 and 2 at 3.08 Å)"}, "shortest_distances_of_other_pairs_Å": {"Pt–Pt": 3.19, "K–Pt": 3.22}, "lowest_mixture_of_other_formulas": [{"formula": "K3PtO3", "space_group": "P2_1/c", "share_of_atoms": 0.7, "formation_energy_eV_per_atom": -1.25, "structure_is_by_analogy": true}, {"formula": "K3Pt2O4", "space_group": "Cmcm", "share_of_atoms": 0.225, "formation_energy_eV_per_atom": -1.209, "structure_is_from": "the Materials Project"}, {"formula": "KPt2", "space_group": "P-1", "share_of_atoms": 0.075, "formation_energy_eV_per_atom": -0.321, "structure_is_from": "our own calculations"}], "energy_above_that_mixture_meV_per_atom": -39}, "structure": {"cell": {"a": 3.19, "b": 5.989, "c": 8.588}, "sites": [["K", "4i", 0, 0, 0.3252], ["Pt", "2b", 0, 0.5, 0.5], ["O", "4g", 0, 0.2182, 0]], "relaxed_in": "r²SCAN", "before_relaxation": {"source": "a calculated one from the Alexandria database", "space_group": "Immm", "cell": {"a": 3.236, "b": 6.08, "c": 8.772}, "sites": [["K", "4i", 0, 0, 0.3245], ["Pt", "2b", 0, 0.5, 0.5], ["O", "4g", 0, 0.2166, 0]]}}, "notes_on_the_results": {"notes": ["Through its 4 O, Pt shares edges with 2 Pt. That count leaves out K.", "An estimate puts this formula's other structure higher. It rests on a stored DFT result in the DFT code's r²SCAN+rVV10, shifted by a fit to the scale of the DFT code's r²SCAN. Only the shift depends on a structure that a learned potential relaxed. The nearest is in space group I4/mmm, and is estimated to lie about 35 meV per atom higher.", "The relaxed crystal is itself among the listed phases, one built by analogy with a form of K₂PdO₂.", "No moments survive from a start with parallel spins.", "The band gap is indirect, from the zone-boundary point k = (0.5, 0, 0.5) to the zone-boundary point k = (0.5, 0.5, 0.5). The least direct gap lies at the zone-boundary point k = (0.5, 0.5, 0.5). Here k is in the reciprocal axes of the conventional cell."]}, "run_times": {"relaxation_and_ground_state": ["The learned potential PET-MAD, first guess at the structure, which DFT may not use (5 atoms): 13 s on 4 vCPUs (Intel Xeon).", "r²SCAN single point, 3 runs (5 atoms): from 5 s (72 k-points) to 10 s (576 k-points) on 4 vCPUs (AMD EPYC), summing to 21 s.", "r²SCAN relaxation (5 atoms, 135 k-points, 6 steps): 9 s on 4 vCPUs (AMD EPYC).", "r²SCAN single point with band energies, 3 runs (5 atoms, 135 k-points): from 5 s (bands at 15 k-points) to 9 s (bands at 149 k-points) on 4 vCPUs (AMD EPYC), summing to 20 s.", "r²SCAN+SOC single point with band energies (5 atoms, 72 k-points, bands at 12 k-points): 7 s on 4 vCPUs (AMD EPYC).", "Together these used 4.7 vCPU-minutes."]}}